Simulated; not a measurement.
{"formula": "MnB2O4", "space_group": "P2_1/c", "property": "magnetic ground state among collinear orders", "method": {"name": "r²SCAN+U (U = 1.7 eV on Mn)", "program": "dft", "known_error": "On oxides and halides with a U in our tests, it told rightly whether a magnet has a net moment or is an antiferromagnet in 158 of 184, missed measured ordered moments by 0.3 μB on average, and gave an order to 10 of 11 that really have none. Its competing phases and elements may have used one too. Put on one zero, their energies agreed within 0.13 meV per atom in nine of ten, but about one magnetic run in fifty ended in another state."}, "notes": ["The moments are spins alone, and a site's is that within a sphere whose radius is about 0.4 of its atom's shortest bond.", "A label such as Mn1 counts that element's sites, in the structure's order.", "In our tests on oxides of divalent Mn or Ni, the gap in r²SCAN with a U was mostly too narrow, by up to 1.8 eV."], "caution": "Some of these results are doubtful; see the notes after them.", "values": {"magnetic_order": "antiferromagnetic", "kind_of_order_is_decided_in_this_method": true, "net_moment_μB_per_formula_unit": 0.0, "site_moments_μB": {"Mn1": [4.22, -4.22], "Mn2": [4.2, -4.2], "O3": [0.03, -0.03], "O4": [0.04, -0.04]}, "list_of_orders": [{"order": "the ground state's order (spins opposed in none of the Mn1–Mn2 pairs at 3.36 Å, none at 3.80 Å, all of the Mn2–Mn2 pairs at 4.19 Å, all of the Mn1–Mn1 pairs at 4.34 Å, all of the Mn2–Mn2 pairs at 4.40 Å and none at 4.44 Å)", "energy_meV_per_magnetic_atom": -7.9}, {"order": "spins opposed in none of the Mn1–Mn2 pairs at 3.36 Å, all at 3.80 Å, none of the Mn2–Mn2 pairs at 4.19 Å, all of the Mn1–Mn1 pairs at 4.34 Å, all of the Mn2–Mn2 pairs at 4.40 Å and all at 4.44 Å", "energy_meV_per_magnetic_atom": -7.3}, {"order": "spins opposed in half of the Mn1–Mn2 pairs at 3.36 Å, half at 3.80 Å, none of the Mn2–Mn2 pairs at 4.19 Å, all of the Mn1–Mn1 pairs at 4.34 Å, all of the Mn2–Mn2 pairs at 4.40 Å and all at 4.44 Å", "energy_meV_per_magnetic_atom": -6.8}, {"order": "parallel spins", "energy_meV_per_magnetic_atom": 0}]}, "structure": {"cell": {"a": 7.121, "b": 7.468, "c": 8.79, "beta": 94.13}, "sites": [["Mn", "4e", 0.0003, 0.2141, 0.3754], ["Mn", "4e", 0.4705, 0.7425, 0.6426], ["B", "4e", 0.1824, 0.0679, 0.1378], ["B", "4e", 0.2055, 0.5637, 0.3684], ["B", "4e", 0.302, 0.1005, 0.6199], ["B", "4e", 0.3119, 0.5977, 0.8838], ["O", "4e", 0.0097, 0.5044, 0.3289], ["O", "4e", 0.1685, 0.2481, 0.5813], ["O", "4e", 0.2217, 0.7481, 0.3067], ["O", "4e", 0.2315, 0.559, 0.0316], ["O", "4e", 0.2603, 0.5587, 0.5309], ["O", "4e", 0.297, 0.0618, 0.2858], ["O", "4e", 0.3226, 0.0575, 0.7835], ["O", "4e", 0.4891, 0.1568, 0.5791]], "relaxed_in": "r²SCAN+U (U = 1.7 eV on Mn)", "starting_structure": "a calculated one from the Materials Project"}, "ground_state": {"method": "r²SCAN+U", "program": "dft", "energy_above_hull_meV_per_atom": 20}, "notes_on_the_results": {"notes": ["By their coarse meshes of k-points, the list's energies can be several meV off.", "Spins are parallel out to 3.88 Å, and opposed in all of the Mn2–Mn2 pairs at 4.19 Å and in all of the Mn1–Mn1 pairs at 4.34 Å. The spins form (001) layers 2.0 to 2.3 Å apart, two up and two down. The pairs that O bridges at over 140° are Mn–O–Mn at 4.34 Å (142°) and 4.40 Å (142°), all opposed.", "This is the lowest state found from 52 collinear starts. The list's distances and energies, per Mn, are from rougher runs with fewer k-points, on the structure relaxed from parallel spins. With the full k-points, and relaxed only where that promised a gain, this state lies 7.9 meV per Mn below parallel spins. Relaxing this order promised next to no gain, so its structure is the one to which the parallel start relaxed. The list leaves out further states, from −6.4 up."]}}